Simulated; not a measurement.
{"notation": "A star marks what is bound to the surface. Where an atom or a bond is called the face's, it may be the layer's.", "scope": "Only a few sorts of loss were searched, and “the by-product” is whatever leaves the layer. The co-reactant has to react within the layer. Any that splits elsewhere on the metal and diffuses in is left out. No other isomer of what leaves was searched.", "series": [{"series": "Selective deposition: a molecule's loss from a layer of Hhfac [hexafluoroacetylacetone (enol)] on each surface, by H₂ [hydrogen]", "what_changes": "the surface"}, {"what_changes": "the inhibitor"}, {"what_changes": "the co-reactant"}], "method": {"slab": "The slab was cut from the bulk crystal, with 4 atomic layers. The lowest 2 are held at the bulk's places. Its pattern was then repeated in a wider cell. It carries a layer of C₅HO₂F₆ from Hhfac, held by O–Ti bonds (Hhfac → C₅HO₂F₆* + ½ H₂), with 5 in the cell, or 2.8 per nm². Learned potentials proposed that packing, and it's full by our own criterion. For each sort of loss up to three molecules were tried, from the half that the potential finds better held (or the nearest pairs, for a disulfide), and the easiest is given. A weaker one may go sooner, and the last ones later. For this record DFT relaxed all but the 80 held atoms of the slab's 230 (Ti₈₀C₂₅H₅N₈₀O₁₀F₃₀), in a periodic cell of 13.36 by 13.36 Å at 90° (1.78 nm²) that is 27.5 Å high.", "dft": "Plane-wave PAW DFT, with a cutoff of 570 eV (around which the plane waves fade out), a 2×2 mesh of k-points shifted from Γ by 0.5 and 0.5 of a step, Gaussian smearing of 0.2 eV and a dipole correction. Each gas is one molecule in a box, at the same cutoff. Structures were converged on r²SCAN+rVV10's own forces, to 0.03 eV/Å unless a doubt says otherwise, by our optimiser, in which a learned potential only chooses the next point. Each energy is then a single point with a search for lower electronic states, magnetic ones included. The values in optB88-vdW, rev-vdW-DF2 and RPBE are such single points on r²SCAN+rVV10's structures, and not those methods' own minima or saddles. RPBE has no dispersion term, so can put a state that dispersion binds, as it does a large adsorbed molecule, far too high.", "search_for_poses": "The bound state is the lowest unreacted one that the searches for reactions met, so only places near the reacting sites were tried.", "search_for_reactions": "The sorts of reaction were chosen by rule, from the molecule's groups and the face's sites. Each was searched with the potential PET-MAD (PET-MAD-S 1.6, learned from r²SCAN without spin), with D3(BJ) added, from many docked starts at a few sites of each kind, by climbing from half-made bonds and by driving them. DFT followed the likeliest paths of the likeliest sorts, going by their tops and by how firmly their products are held. A product is its own path's, where one was joined, and a lower one may lie at another site. A saddle has a negative curvature in DFT, and was followed down on both sides unless its outcome says otherwise. No barrier was searched for between the gas, the bound state and a path's own start. A lower path, or another reaction altogether, may exist.", "warnings": "The optimiser's points go through the program's interface for dynamics, which can warn of a trajectory's energy whenever the search jumps to an unrelated structure. A real change of electronic state at a given structure shows against its single point, and is then listed as a doubt.", "states": "All of these are r²SCAN+rVV10's, unless a key names another method. An atom's number is its place in the cell, and a bonded neighbour is any atom within about 1.3 times the sum of the covalent radii, which at a saddle can be a mere contact. An imaginary wavenumber is from DFT's curvature along a direction that the optimiser's model gave, so its size is a lower limit. Atoms' moments are Hirshfeld's. Where a molecule has no bound empty level, its LUMO is a state of its box. A d band's centre is taken from 10 eV below the Fermi level to 5 eV above. The dipole is the whole cell's, and is positive where its positive end is on top. Lists of vibrations hold the other atoms still, and so can give a smaller imaginary one. Positions are those of the molecule and the atoms that hold it, with the vacuum along +z."}, "known_errors": ["This method's transition states missed our check against measurements: r²SCAN+rVV10 put 18 of 19, mostly of small molecules on silicon and metals, lower against the gas than experiments do, and was off by 0.38 eV on average (76% of their mean size, or 3.7 decades in a rate at 250 °C), and rev-vdW-DF2 by 0.30 eV (59%). A second check judged r²SCAN+rVV10's mean errors by pass marks that we fixed beforehand. Its measurements are mostly of small molecules, and its desorptions mostly of weakly bound ones, near 200 K. The 55 free-energy barriers to desorption from metals were 22% off, mostly too high, which passes, but is no better than guessing one value for all (rev-vdW-DF2 was 30% off, mostly too low, and misses). Without Au and Ag r²SCAN+rVV10's error is 32%, which would miss. The 31 on bare oxides and graphite were 18% off, which passes (rev-vdW-DF2 was 29% off, and misses). The 20 prefactors of desorption were 1.5 decades off, mostly too high, which only just passes, but is no better than guessing one value for all. The 16 free-energy barriers to a first reaction on metals were 26% off, mostly too low, which misses (rev-vdW-DF2 was 26% off, mostly too low, and misses). The 14 free-energy barriers to a layer's decomposition on metals were 51% off, mostly too high, which misses, and is no better than guessing one value for all (rev-vdW-DF2 was 50% off, and misses). The worst was four times too high, in a perfect layer that left its fragments no free site, and 3 more layers gave no value. The 10 chances that a precursor reacts at a collision were 4.2 decades off, too high in 8, which misses, and is no better than guessing one value for all (rev-vdW-DF2 was 4.0 decades off, too high in 8, and misses). About half of those references are our estimates from the dose that saturates a face, whereas the calculation is for its best site. The 12 chances that H₂ or CH₄ reacts at a collision with a metal were 1.6 decades off, too high in 12, which passes (rev-vdW-DF2 was 1.0 decades off, too high in 10, and passes). The 43 full layers' densities were 27% off, which misses. On metals the outcome was right for 42 of 43 molecules that react on heating, and 18 of 27 that leave whole, which misses. Another 5 of its slowest cases hadn't ended. No rate was checked for a precursor of Mo, Ru or Hf, on a native oxide, or for any precursor on a layer.", "Outside the rates, energies are electronic ones, extrapolated to no smearing, with no zero-point, thermal or entropy terms and no spin–orbit coupling. They hold for this slab and coverage, and the slab's size wasn't varied for this case.", "The layer is one small, perfect patch, and its neighbours' rearranging adds noise to every energy. A molecule beside a gap, a step or an earlier loss may go much sooner. One that has made further bonds to the face or to its neighbours, which this layer leaves out, may go much later.", "These are calculated steps on ideal slabs, and no forecast of whether or where a film grows, even where the methods agree. A rule that we built on such steps called 22 of 50 published cases of selective deposition rightly (44%), where always saying “no selectivity” gets 25."], "doubts": ["Some of these results are doubtful; see the notes after them."], "binding": {"value": {"quantity": "adsorption energy, which is negative where it binds. With its sign turned it's the barrier to desorption, if none lies in the way of adsorption", "eV": {"r²SCAN+rVV10": -0.24, "optB88-vdW": -0.2, "rev-vdW-DF2": -0.17, "RPBE": 0.16}, "agreement": "The slab's 3 methods with dispersion agree on the sign, and span 0.07 eV, or 29% of r²SCAN+rVV10's value. RPBE, without dispersion, has the opposite sign to r²SCAN+rVV10."}, "held_by": "no bond or hydrogen bond, going by distances", "shortest_distances_Å": {"its H to the face's Ti": 2.1}, "states": {"the surface alone": {"bonded_neighbours_Å": {"Ti126": "N106 1.98, N148 2.10, N149 2.11, N144 2.11, N143 2.12"}, "bader_charges_e": {"Ti126": 1.89}, "moments_muB": {"cell": 0.46, "Ti126": 0.0}, "work_function_eV": 4.66, "d_band_centres_from_the_fermi_level_eV": {"Ti126": 0.58}, "dipole_e_Å": -2.13}, "the free molecule": {"bonded_neighbours_Å": {"H231": "H232 0.74", "H232": "H231 0.74"}, "bader_charges_e": {"H231": 0.0, "H232": 0.0}, "homo_lumo_gap_eV": {"r²SCAN+rVV10": 10.91}}, "the bound molecule": {"bonded_neighbours_Å": {"Ti126": "N106 2.03, N148 2.10, N149 2.12, N144 2.12, N143 2.13, H232 2.10, H231 2.11", "H231": "H232 0.76, Ti126 2.11", "H232": "H231 0.76, Ti126 2.10"}, "bader_charges_e": {"Ti126": 1.87, "H231": 0.01, "H232": 0.01, "sum over the atoms from the gas": 0.02}, "moments_muB": {"cell": 0.53, "Ti126": -0.01, "H231": 0.0, "H232": 0.0}, "work_function_eV": 4.66, "dipole_e_Å": -2.14}}, "vibrations": {"method": "r²SCAN+rVV10, harmonic, with imaginary wavenumbers written as negative", "moving_atoms": "H2F", "zero_point_energy_less_the_reactants_eV": 0.14, "wavenumbers_per_cm": [4132, 1020, 766, 713, 394, 336, 320, 315, 113]}, "positions_Å": "N106 6.67 13.36 10.23; Ti126 6.68 13.35 12.26; N143 4.65 14.02 12.34; N144 7.35 15.37 12.30; N148 6.02 11.35 12.31; N149 8.68 12.68 12.32; H231 6.92 13.23 14.35; H232 6.28 13.63 14.30"}, "reactions": [{"sort": "the group's replacement by the co-reactant", "equation": "C₅HF₆O₂* + H₂ → Hhfac + H*", "outcome": "DFT joined no sound path from the reactants to the product. A proposed top converged to a saddle, which wasn't followed down.", "doubts": ["Some of these results are doubtful; see the notes after them."], "values": [{"quantity": "barrier, from the bound molecule to the highest saddle", "eV": {"r²SCAN+rVV10": 1.58, "optB88-vdW": 1.61, "rev-vdW-DF2": 1.58, "RPBE": 1.46}, "agreement": "The slab's 3 methods with dispersion span 0.03 eV, or 2% of r²SCAN+rVV10's value."}, {"quantity": "energy of the highest saddle, from the reactants apart", "eV": {"r²SCAN+rVV10": 1.35, "optB88-vdW": 1.41, "rev-vdW-DF2": 1.41, "RPBE": 1.62}, "agreement": "The slab's 3 methods with dispersion agree on the sign, and span 0.06 eV, or 4% of r²SCAN+rVV10's value. RPBE, without dispersion, has the same sign as r²SCAN+rVV10."}, {"quantity": "reaction energy with the by-product in the gas, from the reactants apart", "eV": {"r²SCAN+rVV10": 2.77, "optB88-vdW": 2.76, "rev-vdW-DF2": 2.21, "RPBE": -0.22}, "agreement": "The slab's 3 methods with dispersion agree on the sign, and span 0.56 eV, or 20% of r²SCAN+rVV10's value. RPBE, without dispersion, has the opposite sign to r²SCAN+rVV10."}], "notes": ["In optB88-vdW the atoms' moments differ much from r²SCAN+rVV10's in the surface after the step and the saddle.", "In rev-vdW-DF2 the atoms' moments differ much from r²SCAN+rVV10's in the surface after the step and the saddle.", "In RPBE the atoms' moments differ much from r²SCAN+rVV10's in the surface after the step and the saddle."], "states": [{"state": "the saddle", "lengths_Å": {"H232–O203": 0.98, "H231–H232": 2.62, "H231–Ti125": 3.39, "O203–Ti125": 2.39, "O207–Ti130": 1.85}, "imaginary_wavenumber_per_cm": 178, "bonded_neighbours_Å": {"Ti125": "N105 2.05, N160 2.10, N143 2.10, N148 2.12, N157 2.12, O203 2.39", "Ti130": "O207 1.85, N148 2.12, N160 2.12, N154 2.13, N153 2.14, N110 2.17", "O203": "H232 0.98, C204 1.37, Ti125 2.39", "O207": "C206 1.28, Ti130 1.85", "H231": "Ti126 1.71", "H232": "O203 0.98"}, "bader_charges_e": {"Ti125": 1.93, "Ti130": 2.02, "O203": -1.19, "O207": -1.22, "H231": -0.43, "H232": 0.63}, "moments_muB": {"cell": 0.19, "Ti125": 0.01, "Ti130": -0.07, "O203": -0.05, "O207": -0.05, "H231": 0.0, "H232": 0.0}, "work_function_eV": 4.66, "dipole_e_Å": -2.13}, {"state": "the surface after the step", "is": "a minimum", "lengths_Å": {"H231–Ti126": 1.73}, "bonded_neighbours_Å": {"Ti123": "N103 1.99, N158 2.10, N155 2.11, N159 2.11, N156 2.11", "Ti126": "H231 1.73, N148 2.09, N143 2.12, N149 2.12, N144 2.14, N106 2.22", "Ti131": "N111 1.99, N149 2.10, N155 2.10, N154 2.11, N148 2.12", "Ti137": "N117 1.99, N154 2.10, N142 2.10, N155 2.11, N158 2.11", "H231": "Ti126 1.73"}, "bader_charges_e": {"Ti123": 1.86, "Ti126": 1.94, "Ti131": 1.89, "Ti137": 1.87, "H231": -0.46}, "moments_muB": {"cell": 0.43, "Ti123": 0.0, "Ti126": 0.0, "Ti131": 0.0, "Ti137": 0.0, "H231": 0.0}, "work_function_eV": 4.61, "dipole_e_Å": -2.08, "other_bonds_since_the_reactants": "Ti134–F224 and Ti140–F169 formed"}], "vibrations_at_its_top": {"method": "r²SCAN+rVV10, harmonic, with imaginary wavenumbers written as negative", "note": "The whole molecule that moves in these is another of the layer's. Of the one that reacts, only the atoms at or beside its changing bonds move.", "moving_atoms": "C5H3F6O3", "zero_point_energy_less_the_reactants_eV": 0.19}, "positions_Å": {"the surface after the step": "N105 4.01 12.03 10.28; N110 5.34 9.36 10.26; Ti125 4.00 12.00 12.51; Ti126 6.67 13.33 12.46; Ti130 5.34 9.33 12.40; N143 4.67 14.02 12.33; N148 6.02 11.35 12.31; N153 4.69 7.31 12.31; N154 7.37 8.67 12.32; N157 1.99 12.71 12.33; N160 3.34 10.02 12.28; O203 4.02 11.93 14.45; C204 4.37 11.77 15.66; C206 5.75 9.75 15.48; O207 5.42 9.40 14.30; H231 6.70 13.24 14.19"}, "notes_on_the_results": {"doubts": ["Its saddle is DFT's version of a proposed path's top, and wasn't joined to the reactants and the product, so a higher one may lie on the way.", "By the surface after the step, Ti134–F224 formed too. The energies include that.", "The program warned of the electronic state or energy of the surface after the step (unconfirmed state).", "The program warned of the electronic state or energy of the saddle (unconfirmed state)."]}}], "rates": {"about": "Rates are by transition-state theory, from each named method's energies on r²SCAN+rVV10's structures, with a value for each temperature. The spread is the range of the methods' logarithms. rev-vdW-DF2 and optB88-vdW are close kin, so their agreement shows little. Gases are ideal, with their translation, rigid rotation, symmetry number and spin. Calculated vibrations are r²SCAN+rVV10's harmonic ones, of the whole molecule and of the surface's light atoms that it engages. A small imaginary one counts as real, and any under 50 cm⁻¹ is raised to that. Every site is taken to cover 0.2 nm², to match the calculated one, to ignore its neighbours and to trap each molecule that strikes it while it's empty. Desorption follows from that by detailed balance. “At once” marks a constant over kT/h, about 10¹³ s⁻¹, where this theory fails and no spread is given. A reaction's rate is how fast an unreacted site is converted for good, if that were its only reaction. A layer's group that leaves as a molecule counts as lost only once it's in the gas. The rate includes the wait for a molecule, so it can't exceed the collisions, and methods that all reach that limit may still differ on the barrier. Tunnelling, other conformers and a weakly bound molecule's free gliding are left out, so the spread isn't the whole error. These are single steps on an ideal face, and not rates of growth.", "celsius": [150, 250, 350, 450], "gas_pressure_Pa": 10, "log10_collisions_with_a_site_per_second": [5.3, 5.2, 5.2, 5.1], "the_whole_molecule": {"vibrations": "calculated", "entropy_of_adsorption_J_per_mol_K_at_250_C_and_1_bar": -105, "desorption": {"log10_rate_constant_per_second": {"r²SCAN+rVV10": ["at once", "at once", "at once", "at once"], "rev-vdW-DF2": ["at once", "at once", "at once", "at once"], "optB88-vdW": ["at once", "at once", "at once", "at once"]}}, "log10_share_of_sites_taken_if_it_did_not_react": {"r²SCAN+rVV10": [-7.8, -8.1, -8.4, -8.5], "rev-vdW-DF2": [-8.6, -8.8, -8.9, -8.9], "optB88-vdW": [-8.3, -8.5, -8.7, -8.8], "spread": [0.8, 0.7, 0.5, 0.4]}}, "reactions": [{"equation": "C₅HF₆O₂* + H₂ → Hhfac + H*", "vibrations": "calculated", "over_its_transition_state_from_the_bound_molecule": {"log10_prefactor_per_second_at_250_C": 12.1, "arrhenius_activation_energy_eV_at_250_C": {"r²SCAN+rVV10": 1.62, "rev-vdW-DF2": 1.61, "optB88-vdW": 1.65}, "log10_rate_constant_per_second": {"r²SCAN+rVV10": [-7.2, -3.5, -1.0, 0.8], "rev-vdW-DF2": [-7.2, -3.5, -1.0, 0.8], "optB88-vdW": [-7.5, -3.8, -1.2, 0.6], "spread": [0.3, 0.3, 0.2, 0.2]}}, "log10_chance_that_a_colliding_molecule_reacts_before_it_leaves": {"r²SCAN+rVV10": [-29.4, -22.9, -18.6, -15.4], "rev-vdW-DF2": [-22.8, -17.8, -15.1, -13.3], "optB88-vdW": [-29.3, -22.8, -18.4, -15.3], "spread": [6.6, 5.1, 3.5, 2.1]}, "log10_rate_per_site_per_second": {"r²SCAN+rVV10": [-24.2, -17.7, -13.4, -10.3], "rev-vdW-DF2": [-17.5, -12.6, -9.9, -8.1], "optB88-vdW": [-24.0, -17.6, -13.3, -10.2], "spread": [6.7, 5.1, 3.5, 2.2]}}]}, "notes_on_the_results": {"doubts": ["The layer is crowded, in that its weakest molecule gains 1.2 eV less than a lone one in r²SCAN+rVV10. Any one molecule's loss can relieve that, so a fast loss may only thin the layer."]}, "run_times": ["r²SCAN+rVV10 relaxation, with the learned potential PET-MAD choosing the steps, 6 runs (217 to 232 atoms): 1,364 to 5,347 s each on 32 vCPUs (AMD EPYC, Intel Xeon).", "r²SCAN+rVV10 single point, with a search for lower electronic states, 8 runs (217 to 232 atoms): 974 to 4,821 s each on 32 vCPUs (AMD EPYC, Intel Xeon).", "r²SCAN+rVV10 relaxation of a molecule in the DFT code, with the learned potential PET-MAD choosing the steps, 2 runs (2 to 15 atoms): 11 to 64 s each on 8 vCPUs (AMD EPYC, Intel Xeon).", "r²SCAN+rVV10 single point of a molecule in the DFT code, with a search for lower electronic states, 2 runs (2 to 15 atoms): 14 to 39 s each on 8 vCPUs (AMD EPYC).", "search for the step's paths with the learned potential PET-MAD and D3(BJ) (232 atoms): 5,397 s on 32 vCPUs (Intel Xeon).", "r²SCAN+rVV10 search for saddles and their ends in the DFT code, with the learned potential PET-MAD choosing the steps (232 atoms): 54,035 s on 32 vCPUs (Intel Xeon).", "search for the lowest product with the learned potential PET-MAD and D3(BJ) (232 atoms): 629 s on 32 vCPUs (Intel Xeon).", "r²SCAN+rVV10 search near a path's top in the DFT code, with the learned potential PET-MAD choosing the steps, 2 runs (232 atoms): 6,841 to 7,373 s each on 32 vCPUs (Intel Xeon).", "rev-vdW-DF2 single point, with a search for lower electronic states, 4 runs (217 to 232 atoms): 337 to 407 s each on 32 vCPUs (AMD EPYC, Intel Xeon).", "optB88-vdW single point, with a search for lower electronic states, 4 runs (217 to 232 atoms): 333 to 1,149 s each on 32 vCPUs (AMD EPYC, Intel Xeon).", "RPBE single point, with a search for lower electronic states, 4 runs (217 to 232 atoms): 472 to 827 s each on 32 vCPUs (AMD EPYC, Intel Xeon).", "anneals by molecular dynamics, and relaxations with a learned potential, and not DFT (217 atoms): 25 s on one shared H100.", "rev-vdW-DF2 single point of a molecule in the DFT code, with a search for lower electronic states, 2 runs (2 to 15 atoms): 11 to 29 s each on 8 vCPUs (AMD EPYC).", "optB88-vdW single point of a molecule in the DFT code, with a search for lower electronic states, 2 runs (2 to 15 atoms): 9 to 32 s each on 8 vCPUs (AMD EPYC).", "RPBE single point of a molecule in the DFT code, with a search for lower electronic states, 2 runs (2 to 15 atoms): 6 to 18 s each on 8 vCPUs (AMD EPYC).", "r²SCAN+rVV10 force constants by finite differences in the DFT code, 8 runs (217 to 232 atoms): 1,343 to 10,759 s each on 32 vCPUs (AMD EPYC, Intel Xeon).", "r²SCAN+rVV10 force constants by finite differences in the DFT code, 2 runs (2 to 15 atoms): 23 to 557 s each on 8 vCPUs (AMD EPYC)."]}